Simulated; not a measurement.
{"formula": "Ba2LaRuO6", "space_group": "C2/m", "property": "surface energy and band edges", "of": {"face": "(0 0 1)", "termination": "half a plane of La, with O at 1.11 Å beneath it as cut"}, "method": {"name": "r²SCAN on a slab", "program": "dft", "known_error": "Magnets with a gap are untested, and on ten faces of other crystals ionisation energies were on average 0.8 eV too low in r²SCAN and 0.4 eV off in HSE06, and up to 1.7 and 1.1 too low."}, "notes": ["The slab was started in the crystal's magnetic order, and no other was tried at the face.", "The band edges are the crystal's own, and leave out the face's states in the gap.", "The moments are sizes, for each element's outermost atoms, however deep those lie. Each is within a sphere whose radius is about 0.4 of its atom's shortest bond, so a change in that bond at the face changes the value by that alone.", "The cut leaves half of one plane on each side, and a face that ends in a whole plane can have very different values.", "The cut breaks 19.1 Ba–O (2.76 to 3.25 Å) and 9.5 La–O (2.35 Å) bonds per nm², for the two new faces together.", "The slab's atoms weren't shaken in DFT, so any distortion that orders the orbitals at the face may have been missed. In our tests with a U on six faces whose ions have a choice of orbitals, shaking lowered two surface energies, by 12 and 23%.", "The slab is bare and stoichiometric. A learned potential (PET-OMat) chose its cut and starting positions, from which r²SCAN relaxed it, with its middle held. A reconstruction may have been missed.", "The remaining notes are on the crystal's structure and ground state.", "r²SCAN can choose the wrong magnetic order, or give one to a crystal that really has none."], "caution": "The crystal's structure or ground state is in some doubt; see the notes after the results.", "structure": {"cell": {"a": 10.446, "b": 6.027, "c": 6.098, "beta": 125.24}, "sites": [["Ba", "4i", 0.2477, 0, 0.7443], ["La", "2a", 0, 0, 0], ["Ru", "2d", 0, 0.5, 0.5], ["O", "4i", 0.2738, 0, 0.2219], ["O", "8j", 0.0278, 0.2709, 0.3029]], "relaxed_in": "r²SCAN", "starting_structure": "a measured one from the Crystallography Open Database", "slab": {"atoms": 100, "thickness_A": 24.9, "surface_cell": {"a": 6.03, "b": 10.45, "gamma": 90.0}}}, "values": {"surface_energy_J_per_m2": 1.23, "ionisation_energy_eV": 2.5, "electron_affinity_eV": 1.34, "gap_at_face_eV": 1.0, "filled_surface_states_above_valence_top_eV": 0.16, "tensile_surface_stress_averaged_over_directions_N_per_m": 1.1, "outer_atoms_move_out_from_slab_middle_A": {"La": -0.21}, "moment_within_spheres_of_topmost_atoms_μB": {"Ru": 1.45}, "their_moment_within_spheres_in_the_crystal_μB": {"Ru": 1.61}}, "ground_state": {"method": "r²SCAN", "program": "dft", "energy_above_hull_meV_per_atom": 0, "magnetic_order": "antiferromagnetic"}, "notes_on_the_results": {"notes": ["A calculation of the band edges in HSE06 failed.", "The remaining notes are on the crystal's structure and ground state.", "The crystal's relaxation began in space group P-1 with 10 atoms in the primitive cell, and ended within 0.03 Å of the higher symmetry of space group C2/m.", "Without a U, the gap in r²SCAN of a compound with moments on an open d shell can be several times too narrow.", "The ground state leaves out spin–orbit coupling, which is strong on Ru, and can change or remove the moments, and with them the order and any gap."]}, "run_times": {"this_property": ["The learned potential PET-OMat, first guess at the structure, which DFT may not use (20 atoms): 8 s on 4 vCPUs (Intel Xeon).", "The learned potential PET-OMat, screening and relaxations of candidate slabs, 3 runs (at most 96 atoms): from 79 s (1 face) to 5.4 min (12 faces) on 16 vCPUs (Intel Xeon), summing to 8.2 min.", "r²SCAN single point, 17 runs (spin-polarised): from 8 s (20 atoms, 40 k-points) to 5.6 min (100 atoms, 16 k-points, cell with vacuum) on 16 vCPUs (AMD EPYC), summing to 24 min.", "r²SCAN relaxation in a fixed cell, 6 runs (spin-polarised, cell with vacuum): from 48 s (60 atoms, 4 k-points, 5 steps) to 3.9 min (100 atoms, 4 k-points, 7 steps) on 16 vCPUs (AMD EPYC), summing to 14 min.", "r²SCAN single point with band energies, 4 runs (spin-polarised): from 10 s (20 atoms, 24 k-points, bands at 1 k-point) to 7.9 min (100 atoms, 16 k-points, bands at 20 k-points, cell with vacuum) on 16 vCPUs (AMD EPYC), summing to 20 min.", "HSE06 single point with band energies (20 atoms, 24 k-points, bands at 3 k-points, spin-polarised): 53 s on 16 vCPUs (AMD EPYC).", "HSE06 single point, unfinished, 2 runs (60 atoms, spin-polarised, cell with vacuum): 5.0 h (4 k-points) and 5.0 h (6 k-points) on 16 vCPUs (AMD EPYC).", "HSE06 single point (40 atoms, 9 k-points, spin-polarised, cell with vacuum): 45 min on 16 vCPUs (AMD EPYC).", "Together these used 190 vCPU-hours.", "These runs were for 3 cuts of its faces together."]}}